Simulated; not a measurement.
{"formula": "Rb2BaO2", "space_group": "P2_1/c", "property": "orbital make-up of the electronic states", "method": {"name": "r²SCAN+rVV10, with Löwdin's projections of the states", "program": "our DFT code", "known_error": "In our tests on 61 crystals, our DFT code and VASP agreed within 0.05 eV on a centre and 1 point on a share nine times in ten, but another choice of orbitals often changes a share by 10 to 60% of itself, and typically moves a centre by 0.1 eV, or by 0.3 for an early metal's d and 0.7 for a metal's p."}, "notes": ["Our DFT code projects the states on free atoms' orbitals, made orthogonal by Löwdin's method, and our own script averages over energy, so counts and shares are approximate.", "A shell's centre is the mean energy of the middle 80% of its filled states, over all its element's atoms, and its marks are the means around their 10% and 90% points. Its count includes its share of the bonds, so a formally empty shell has one too.", "What a shell has below the lowest energy that is counted, as in the 2s bands of N, O and F, is left out, so its count can be short.", "Energies are from the valence-band top, and states are counted down to −12 eV, or −17 for Rb 4p and Ba 5p. A shell may have gaps between its marks, so its centre is a mean and needn't be a level. Weight in a distant band can pull a mark far out, and the centre too.", "The shares of the highest filled and the lowest empty state are means over any states that are degenerate with them. Those within 0.3 eV can differ, since a flatter band nearby can outweigh that state.", "The empty d shell of Ba is projected on for the shares, and not for the counts.", "The d shell of Ba is wide enough to take in part of the neighbours' states, so its weight in the filled states can be too high.", "These states are calculated without spin–orbit coupling, which would split Ba 5p and Rb 4p.", "The remaining notes are on the crystal's structure and ground state.", "The gap in r²SCAN+rVV10 is typically 20 to 30% too narrow, by our tests."], "caution": "Some of these results are doubtful; see the notes after them.", "values": {"filled_shells": {"Rb 4p": {"electrons_per_atom": 6.0, "centre_eV": -10.93, "lower_mark_eV": -11.5, "upper_mark_eV": -10.4}, "Ba 5p": {"electrons_per_atom": 5.9, "centre_eV": -11.09, "lower_mark_eV": -12.3, "upper_mark_eV": -10.0}, "O 2p": {"electrons_per_atom": 5.4, "centre_eV": -0.79, "lower_mark_eV": -1.5, "upper_mark_eV": -0.2}}, "shares_within_0.3_eV_of_the_valence_band_top_percent": {"O 2p": 88, "Ba 5d": 3, "the rest": 8}, "shares_within_0.3_eV_of_the_conduction_band_bottom_percent": {"O 2p": 5, "Ba 5d": 2, "the rest": 93}, "shares_of_the_highest_filled_state_percent": {"O 2p": 89, "Ba 5d": 4, "the rest": 7}, "shares_of_the_lowest_empty_state_percent": {"O 2p": 2, "Ba 5d": 2, "the rest": 96}}, "structure": {"cell": {"a": 9.797, "b": 7.301, "c": 7.023, "beta": 93.11}, "sites": [["Rb", "4e", 0.0119, 0.254, 0.0092], ["Rb", "4e", 0.3256, 0.6657, 0.45], ["Ba", "4e", 0.3602, 0.132, 0.3675], ["O", "4e", 0.15, 0.5292, 0.7442], ["O", "4e", 0.4499, 0.0772, 0.7135]], "relaxed_in": "r²SCAN+rVV10", "starting_structure": "a calculated one from the Alexandria database"}, "ground_state": {"method": "r²SCAN+rVV10", "program": "our DFT code", "energy_above_hull_meV_per_atom": 33, "magnetic_order": "none"}, "notes_on_the_results": {"notes": ["The highest energy at which Rb 4p holds most of the states is −10.24 eV, and the next band begins 8.50 eV above that. The highest energy at which Ba 5p holds most of the states is −11.79 eV, with no empty range between that and the next filled states.", "The rest of the states lies in shells that aren't named, such as most elements' outer s, or in no orbital, as between the atoms. At the conduction-band bottom it is so large that the named shells are a poor description. Most metals' empty p shells aren't projected on, so their neighbours' counts and shares take in part of that weight.", "The remaining notes are on the crystal's structure and ground state.", "Learned potentials relaxed some other structures of this formula and put them higher, and DFT didn't calculate them, so one may still be lower."]}, "run_times": {"this_property": ["Our DFT code, r²SCAN+rVV10 single point with density of states, 2 runs (20 atoms, 48 k-points, 384-point k-mesh for the density of states): 77 to 91 s each on 16 vCPUs (Intel Xeon).", "Of these, the runs added for the analysis of the shells (methods run: r²SCAN+rVV10) used 21 vCPU-minutes.", "Of these, the runs added for the analysis of the band edges (methods run: r²SCAN+rVV10) used 24 vCPU-minutes.", "A calculation may also rest on runs that weren't added for it."]}}